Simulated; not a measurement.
{"formula": "ZnIn2TeS3", "space_group": "P2/m", "property": "phonon spectrum", "method": {"name": "harmonic phonons by finite displacements in r²SCAN+rVV10", "program": "The DFT code for the forces and phonopy 4.13 for the interpolation, with our own scripts for the force constants and sums", "known_error": "In our tests of r²SCAN on insulators without moments, the highest optical frequency at Γ, without any longitudinal shift, was typically 1.3% from the measured one (91 crystals) and the entropy at 298 K 1.2% (62), with nine in ten within about 6 and 4%, but one soft polar mode was 30% too low."}, "notes": ["The force constants are from frozen waves at 8 distinct wavevectors, on a superlattice that is at least 8 Å across.", "The LO–TO splitting is from Born charges and ε∞ found by perturbation theory with r²SCAN.", "The optical frequencies at Γ are without the shift of the longitudinal modes.", "The sums over the modes are given whether or not the crystal survives to each temperature, and leave out anharmonicity and thermal expansion.", "An instability between the calculated wavevectors could be missed, as could a weak one to a uniform strain.", "The Debye temperature is that of a Debye spectrum with the same mean frequency, and can lie far from the usual one, which rests on the sound waves.", "The dispersion's lines are in the reciprocal axes of the conventional cell, and run from Γ up to the wave that doubles the primitive cell. A point with * is interpolated, which is least sure for the lowest branches, and can make a real mode imaginary. At ζ = 0 the longitudinal modes have their shift for that direction. On a superlattice under 10 Å across, a low mode with * can be off by half or more, as one was in our test of HfVGe. Here the interpolation may well make the lowest modes too soft.", "Wavevectors q are in the reciprocal axes of the conventional cell.", "The values leave out spin–orbit coupling.", "The remaining notes are on the crystal's structure and ground state.", "The gap in r²SCAN+rVV10 is typically 20 to 30% too narrow, by our tests.", "With spin–orbit coupling a gap in r²SCAN+rVV10 is usually too narrow, so it needn't be nearer the real one than the gap without."], "caution": "Some of these results are doubtful; see the notes after them.", "values": {"has_imaginary_modes": false, "highest_frequency_cm-1": 362, "optical_frequencies_at_gamma_cm-1": [29, 30, 38, 40, 58, 61, 66, 68, 74, 76, 88, 93, 103, 135, 158, 169, 174, 175, 176, 181, 181, 183, 191, 192, 193, 199, 214, 214, 225, 240, 251, 297, 297, 301, 310, 325, 343, 343, 355], "highest_longitudinal_frequency_at_gamma_cm-1": 361, "frequencies_at_zone_boundary_cm-1": {"q = (0, 0, 1/2)": [12, 17, 25, 25, 27, 38, 41, 59, 62, 65, 66, 74, 76, 87, 87, 106, 138, 160, 167, 174, 174, 176, 180, 181, 182, 191, 191, 197, 199, 217, 219, 225, 241, 251, 297, 297, 301, 325, 339, 343, 343, 355], "q = (1/2, 0, 0)": [38, 39, 41, 41, 52, 55, 59, 61, 67, 67, 71, 78, 94, 94, 108, 116, 119, 128, 172, 172, 173, 174, 176, 176, 179, 181, 209, 210, 211, 211, 214, 225, 252, 266, 291, 298, 299, 300, 338, 342, 359, 360], "q = (1/2, 0, 1/2)": [41, 41, 43, 43, 52, 56, 58, 61, 67, 68, 69, 76, 91, 93, 110, 118, 118, 127, 170, 173, 173, 176, 176, 176, 178, 183, 209, 210, 211, 211, 214, 225, 254, 266, 290, 298, 299, 301, 337, 342, 359, 361], "q = (0, 1/2, 0)": [53, 56, 58, 61, 62, 74, 75, 78, 81, 84, 88, 89, 102, 111, 117, 121, 139, 141, 165, 173, 185, 186, 188, 189, 209, 211, 214, 215, 223, 228, 228, 233, 252, 253, 300, 302, 312, 317, 323, 326, 349, 349], "q = (1/2, 1/2, 0)": [53, 54, 54, 57, 57, 61, 64, 68, 69, 74, 76, 79, 89, 104, 109, 114, 158, 163, 163, 175, 176, 183, 190, 191, 192, 199, 221, 225, 230, 232, 239, 240, 246, 250, 299, 301, 309, 312, 323, 326, 343, 343], "q = (1/2, 1/2, 1/2)": [54, 55, 56, 56, 58, 61, 66, 66, 69, 74, 76, 79, 88, 107, 108, 114, 156, 163, 165, 176, 176, 181, 190, 190, 193, 198, 221, 225, 231, 232, 239, 241, 247, 249, 300, 301, 308, 312, 323, 326, 343, 343], "q = (0, 1/2, 1/2)": [56, 56, 58, 62, 63, 73, 76, 76, 82, 82, 89, 89, 100, 109, 120, 121, 139, 140, 167, 171, 185, 185, 187, 190, 210, 211, 215, 216, 223, 228, 229, 233, 252, 253, 301, 302, 310, 319, 322, 326, 349, 349]}, "dispersion_cm-1": {"(ζ, 0, 0)": {"ζ = 0": [0, 0, 0, 29, 30, 38, 40, 58, 61, 66, 68, 74, 76, 88, 93, 103, 136, 160, 169, 174, 175, 176, 181, 181, 183, 191, 192, 193, 214, 214, 225, 236, 243, 251, 297, 297, 301, 312, 326, 343, 355, 361], "ζ = 1/4*": [18, 26, 37, 45, 45, 50, 53, 58, 60, 66, 70, 72, 77, 92, 96, 108, 130, 151, 170, 174, 174, 176, 177, 178, 183, 188, 196, 200, 210, 213, 222, 233, 246, 259, 296, 298, 298, 305, 330, 350, 351, 362], "ζ = 1/2": [38, 39, 41, 41, 52, 55, 59, 61, 67, 67, 71, 78, 94, 94, 108, 116, 119, 128, 172, 172, 173, 174, 176, 176, 179, 181, 209, 210, 211, 211, 214, 225, 252, 266, 291, 298, 299, 300, 338, 342, 359, 360]}, "(0, ζ, 0)": {"ζ = 0": [0, 0, 0, 29, 30, 38, 40, 58, 61, 66, 68, 74, 75, 88, 93, 103, 135, 158, 169, 174, 176, 176, 181, 181, 183, 192, 193, 199, 214, 214, 224, 234, 240, 251, 297, 301, 310, 319, 325, 343, 343, 355], "ζ = 1/4*": [23, 41, 45, 52, 58, 59, 65, 66, 72, 75, 88, 92, 100, 103, 111, 123, 126, 144, 170, 171, 180, 182, 186, 187, 194, 197, 204, 213, 214, 218, 222, 231, 250, 252, 294, 307, 310, 317, 320, 342, 346, 346], "ζ = 1/2": [53, 56, 58, 61, 62, 74, 75, 78, 81, 84, 88, 89, 102, 111, 117, 121, 139, 141, 165, 173, 185, 186, 188, 189, 209, 211, 214, 215, 223, 228, 228, 233, 252, 253, 300, 302, 312, 317, 323, 326, 349, 349]}, "(0, 0, ζ)": {"ζ = 0": [0, 0, 0, 29, 30, 38, 40, 58, 61, 66, 68, 74, 76, 88, 94, 103, 137, 158, 169, 174, 175, 176, 181, 181, 183, 191, 193, 196, 199, 214, 221, 225, 241, 251, 297, 297, 301, 325, 339, 343, 343, 355], "ζ = 1/4*": [8, 11, 18, 28, 28, 38, 40, 59, 61, 65, 67, 74, 76, 87, 90, 105, 137, 159, 169, 175, 175, 176, 180, 181, 183, 191, 192, 196, 199, 215, 221, 225, 241, 251, 297, 297, 301, 325, 339, 343, 343, 355], "ζ = 1/2": [12, 17, 25, 25, 27, 38, 41, 59, 62, 65, 66, 74, 76, 87, 87, 106, 138, 160, 167, 174, 174, 176, 180, 181, 182, 191, 191, 197, 199, 217, 219, 225, 241, 251, 297, 297, 301, 325, 339, 343, 343, 355]}}, "density_of_states": {"bin_width_cm-1": 20, "percent_of_modes": [0, 3, 10, 12, 6, 6, 2, 3, 8, 11, 8, 6, 4, 0, 4, 6, 4, 6, 0]}, "mean_frequency_cm-1": 173, "mean_frequency_by_element_cm-1": {"Zn": 142, "In": 119, "Te": 112, "S": 240}, "debye_temperature_of_the_mean_frequency_K": 332, "widest_gap_cm-1": 24, "branch_groups": [{"branches": 34, "range_cm-1": [0, 266], "kinetic_energy_percent": {"In": 34, "S": 32, "Te": 18, "Zn": 16}}, {"branches": 8, "range_cm-1": [290, 362], "kinetic_energy_percent": {"S": 88}}], "zero_point_energy_meV_per_atom": 32.2, "vibrational_free_energy_meV_per_atom": {"50 K": 31, "100 K": 26, "200 K": 5, "298 K": -26, "600 K": -165, "1000 K": -409}, "vibrational_entropy_J_per_K_mol_atoms": {"50 K": 5.3, "100 K": 13.3, "200 K": 26.3, "298 K": 35.2, "600 K": 52.0, "1000 K": 64.6}, "isochoric_heat_capacity_J_per_K_mol_atoms": {"50 K": 8.1, "100 K": 15.4, "200 K": 21.4, "298 K": 23.2, "600 K": 24.5, "1000 K": 24.8}, "isochoric_specific_heat_at_298_K_J_per_g_K": 0.313, "mean_on_site_force_constant_N_per_m": {"Zn": 99, "In": 132, "Te": 123, "S": 122}, "rms_displacement_along_one_axis_at_298_K_Å": null, "rms_displacement_along_one_axis_at_0_K_Å": null, "rms_displacement_by_axis_at_298_K_Å": null}, "structure": {"cell": {"a": 6.845, "b": 4.012, "c": 13.492, "beta": 106.49}, "sites": [["Zn", "2m", 0.1824, 0, 0.7156], ["In", "1a", 0, 0, 0], ["In", "1e", 0.5, 0.5, 0], ["In", "2n", 0.3492, 0.5, 0.3003], ["Te", "2m", 0.2031, 0, 0.3965], ["S", "2m", 0.2736, 0, 0.898], ["S", "2n", 0.2227, 0.5, 0.1046], ["S", "2n", 0.2825, 0.5, 0.6571]], "relaxed_in": "r²SCAN+rVV10", "starting_structure": "a calculated one, made by putting other elements into a structure from the Materials Project or the Crystallography Open Database and relaxing it with the learned potential PET-OMat"}, "ground_state": {"method": "r²SCAN+rVV10", "program": "dft", "energy_above_hull_meV_per_atom": 44, "magnetic_order": "none"}, "notes_on_the_results": {"notes": ["No mode is imaginary at the wavevectors that were calculated. Between them the interpolation dips to 6i cm⁻¹ in a few modes, which is probably its own error. Calculated directly at q = (0, 1/8, 0), where it gave 6i, the lowest mode is 17 cm⁻¹.", "The zone's boundary is listed only where a wave doubles the cell. The softest mode there has 48% of its kinetic energy on In, 21% on Te, 20% on S and 11% on Zn, and moves the atoms mostly along a.", "The displacements are unsettled and may be far off, and the sums at 50 to 200 K are less sure than the rest, since they rest on the longest waves, which the interpolation makes too soft.", "The remaining notes are on the crystal's structure and ground state.", "The crystal's relaxation moved far from the starting structure."]}, "run_times": {"this_property": ["r²SCAN+rVV10 single point (14 atoms, 64 k-points): 15 s on 4 vCPUs (AMD EPYC).", "r²SCAN+rVV10 single point, 135 runs: from 7 s (14 atoms, 64 k-points) to 4.2 min (112 atoms, 12 k-points) on 16 vCPUs, summing to 80 min.", "r²SCAN DFPT permittivity and Born charges with their ground state (14 atoms, 64 k-points, 216-point k-mesh for the density and further k-points of its own for the field's response): 4.2 min on 16 vCPUs (Intel Xeon).", "phonopy, phonon spectrum and thermal properties from given force constants (14 atoms): 7 s on 4 vCPUs (Intel Xeon).", "phonopy, phonon density of states from given force constants (14 atoms): 2 s on 4 vCPUs (Intel Xeon).", "phonopy, phonon dispersion from given force constants (14 atoms): 2 s on 4 vCPUs (Intel Xeon).", "Together these used 23 vCPU-hours."]}}